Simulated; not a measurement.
{"formula": "Ru5Pt4", "space_group": "I4/mmm", "property": "Mössbauer parameters", "of": {"nucleus": "99Ru"}, "method": {"name": "r²SCAN", "program": "dft", "known_error": "In our tests its isomer shifts missed 11 measured ones by 0.06 mm/s on average, of a range of 1.9."}, "notes": ["The parameters are for atoms at rest. Velocities are for the γ ray of 89.4 keV. The coupling is eQVzz, for the excited level's tabulated quadrupole moment Q of +231 mb (Stone, IAEA, INDC(NDS)-0833, 2021). A site's number counts its element's sites in the structure's order.", "The isomer shift is against Ru metal, from the density at the nucleus by a straight line that is fitted to the measured shifts of 11 sites. Four of those are complex ions, which we calculated in salts of our own choice. We haven't compared this nucleus's calculated couplings with measured ones.", "Spin–orbit coupling is left out, which can move the gradients at and beside Pt. In our tests it moved some heavy elements' by next to nothing, and Bi's in Bi₂Se₃ by over half."], "structure": {"cell": {"a": 8.178, "c": 3.839}, "sites": [["Ru", "2a", 0, 0, 0], ["Ru", "8h", 0.3392, 0.3392, 0], ["Pt", "8i", 0.3247, 0, 0]], "relaxed_in": "r²SCAN", "starting_structure": "a calculated one from the Alexandria database"}, "values": {"sites": {"Ru1": {"isomer_shift_mm_per_s": -0.06, "quadrupole_coupling_mm_per_s": 0.18, "Vzz_1e21_V_per_m2": 2.34, "asymmetry": 0, "Vzz_axis": "along c"}, "Ru2": {"isomer_shift_mm_per_s": -0.18, "quadrupole_coupling_mm_per_s": -0.14, "Vzz_1e21_V_per_m2": -1.74, "asymmetry": 0.72, "Vzz_axis": "at right angles to c"}}, "mean_isomer_shift_mm_per_s": -0.16}, "ground_state": {"method": "r²SCAN", "program": "dft", "energy_above_hull_meV_per_atom": 14, "magnetic_order": "none"}, "notes_on_the_results": {"notes": ["At Ru1, a coarser mesh of k-points changes the quadrupole coupling by 0.01 mm/s.", "By Löwdin's projections, Ru1's d orbitals hold 7.16 electrons, and dxy + dx²−y² − (dxz + dyz)/2 − dz² is +0.03, with z along the axis of Vzz; Ru2's d orbitals hold 7.20 electrons, and dxy + dx²−y² − (dxz + dyz)/2 − dz² is −0.01, with z along the axis of Vzz. These counts move charge from anions to cations, so they compare only between sites with like neighbours, and to about 0.03 electron. A positive imbalance makes Vzz more positive, but uneven p orbitals, which aren't counted, often outweigh it."]}, "run_times": {"this_property": ["r²SCAN single point with electric field gradients (9 atoms, 3,000 k-points): 18 s on 16 vCPUs (AMD EPYC).", "r²SCAN single point with electric field gradients (9 atoms, 1,536 k-points): 36 s on 4 vCPUs (AMD EPYC).", "r²SCAN single point (9 atoms, 648 k-points): 21 s on 4 vCPUs (AMD EPYC).", "Together these used 8.6 vCPU-minutes."]}}